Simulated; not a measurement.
{"formula": "Hf2AuZn16", "space_group": "R3m", "property": "Mössbauer parameters", "of": {"nucleus": "197Au"}, "method": {"name": "r²SCAN", "program": "dft", "known_error": "Those of linear gold(I) were 11 to 38% too small, and those of square-planar gold(III) up to 1.9 mm/s off, most of all where the measured one is near zero."}, "notes": ["Spin–orbit coupling is left out, which can move the gradients at and beside Hf and Au. In our tests it moved some heavy elements' by next to nothing, and Bi's in Bi₂Se₃ by over half."], "structure": {"cell": {"a": 8.711, "c": 12.778}, "sites": [["Hf", "3a", 0, 0, 0], ["Hf", "3a", 0, 0, 0.3266], ["Au", "3a", 0, 0, 0.5616], ["Zn", "3a", 0, 0, 0.7697], ["Zn", "9b", 0.1598, 0.8402, 0.1499], ["Zn", "9b", 0.1691, 0.8309, 0.499], ["Zn", "9b", 0.1731, 0.8269, 0.8476], ["Zn", "18c", 0.03, 0.3627, 0.3318]], "relaxed_in": "r²SCAN", "starting_structure": "a calculated one from the Alexandria database"}, "values": {"sites": {"Au": {"isomer_shift_mm_per_s": null, "quadrupole_splitting_mm_per_s": -0.74, "Vzz_1e21_V_per_m2": -6.97, "asymmetry": 0, "Vzz_axis": "along c (towards a neighbouring Zn)"}}}, "ground_state": {"method": "r²SCAN", "program": "dft", "energy_above_hull_meV_per_atom": 16, "magnetic_order": "none"}, "notes_on_the_results": {"notes": ["The parameters are for atoms at rest. Velocities are for the γ ray of 77.3 keV. The splitting has the sign of eQVzz, for the ground level's tabulated quadrupole moment Q of +547 mb (Stone, IAEA, INDC(NDS)-0833, 2021).", "At Au the isomer shift comes out as +2.17 mm/s.", "At Au, a coarser mesh of k-points changes the quadrupole splitting by 0.04 mm/s.", "By Löwdin's projections in the DFT code, Au's d orbitals hold 9.74 electrons, and dxy + dx²−y² − (dxz + dyz)/2 − dz² is +0.02, with z along the axis of Vzz. These counts move charge from anions to cations, so they compare only between sites with like neighbours, and to about 0.03 electron. A positive imbalance makes Vzz more positive, but uneven p orbitals, which aren't counted, often outweigh it.", "The isomer shift is against a source in Pt, from the density at the nucleus by a straight line that is fitted to the measured shifts of 12 sites. It misses those by nearly a fifth of their range, so the shift isn't given as a value."]}, "run_times": {"this_property": ["r²SCAN single point with electric field gradients (19 atoms, 864 k-points): 4.3 min on 4 vCPUs (Intel Xeon).", "r²SCAN single point with electric field gradients on a coarser k-mesh as a check (19 atoms, 400 k-points): 34 s on 4 vCPUs (AMD EPYC).", "r²SCAN single point (19 atoms, 400 k-points): 1.7 min on 16 vCPUs (Intel Xeon).", "Together these used 47 vCPU-minutes."]}}